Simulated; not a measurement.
{"subject": "Diffusion of Cl in place of Ni, with one Ni vacancy, along the Σ5 (310)[001] symmetric tilt boundary of NiSi2 (fluorite)", "series": ["Vacancies, alone or with a guest, diffusing along the Σ5 (310)[001] symmetric tilt boundary of NiSi2 (fluorite), in which the moving element changes", "Diffusion of Cl in place of Ni, with one Ni vacancy, along grain boundaries of NiSi2 (fluorite), in which the boundary changes"], "method": "Plane-wave PAW r²SCAN, at a cutoff of 480 eV, with no spin–orbit coupling, zero-point energy, tunnelling or entropy. The periodic cell has 168 sites and one defect, 10.1 Å from its images. Its size is fixed, as are the atoms at its second boundary, 12.3 Å away. The perfect crystal's cell has 96 sites, and meshes that are about as dense. A learned potential proposed the defect's forms and the hops between them, some of several atoms at once, within about 4.5 Å of the boundary. An optimiser of ours then relaxed on r²SCAN's forces the forms that might be lowest, and the forms and saddles of the lowest routes, aiming at 0.03 eV/Å, on 4 k-points and with a Gaussian smearing of 0.25 eV. Those runs had no spin. It passed by those of the host's hops that the potential, corrected by the case's DFT results, put about 0.3 eV or more under their route's top. For some lesser hop it found only a path that stays under the route's top, and no saddle. Hops in which atoms pass from site to site in a ring round the cell, or that take an antisite about half its width from the rest of the defect, were left out. Each relaxed hop was traced from end to end, in steps that move no atom by more than about 1 Å, so a short one may have no points but its ends and its top. No frequencies were calculated. Each energy is a single point on 28 k-points, with a search for lower electronic states, extrapolated from a smearing of 0.15 eV. There the program solves a few k-points and interpolates to the rest, and the search's trials take a coarser mesh. The other methods are such single points on r²SCAN's deciding structures, on 28 k-points, scaled to their own volume of NiSi2: PBEsol (390 eV, lengths × 1.0007) and RPBE (390 eV, lengths × 1.0174). Lengths, charges and moments are r²SCAN's. A route is a chain of hops that carries Cl on without end, at least partly along the named direction, and its migration barrier is its highest point over that defect's lowest form. A guest and its vacancy or extra atom travel together, within about half the cell's width, so routes on which they part are left out. Of the host's atoms only Ni was sent from site to site, so forms and routes with antisites weren't sought, though any that turned up count. They could raise or lower the barrier. Each migration barrier counts from the lowest state in its own cell, so where the boundary binds the mover it can have a higher one than the crystal and still carry more.", "known_errors": "In random cases without a gap, a second search, twice as hard and on another potential, changed the easiest direction's value by 0.03 eV on average (2% of the mean value), and by over 0.1 eV in 4 of 32, and the other direction's by 0.02 eV on average (1% of the mean value), and by over 0.1 eV in 3 of 32. In tests, mostly of metals' grain boundaries, a new search in a cell of about twice the area changed the easiest direction's value by 0.15 eV on average (8% of the mean value), and by over 0.1 eV in 7 of 12, and the other direction's by 0.13 eV on average (6% of the mean value), and by over 0.1 eV in 3 of 11. One ordered boundary or interface at 0 K isn't a real one, which is more disordered and has many routes. ", "lab_check": "Too few measurements could be compared to pass or fail our migration barriers in conducting compounds. The mean error of r²SCAN was 1.56 eV for 3 loosely measured activation energies of guests in films of TiN (205% of their size, with all of ours too high). Such measurements disagree widely, and a film may have open gaps between its grains.", "clean_boundary": {"method": "r²SCAN", "crystal": "fluorite", "sigma": 5, "disorientation_deg": 36.87, "energy_J_m2": 0.841, "excess_volume_A": 0.36, "roomiest_hole_radius_A": 2.58, "roomiest_hole_radius_in_the_bulk_A": 2.33, "repeat_in_coincidence_cells": 1, "found_by": "A search of 4,698 trials on interatomic potentials, ranked by the learned PET-MAD, varied the grains' slide, the boundary's number of atoms and its repeat, at the crystal's composition. r²SCAN relaxed the lowest candidates, and this is the lowest of those that ended soundly, or the simplest that ties with it."}, "doubts": ["At the boundary a lone Ni vacancy's lowest route passes through antisites in r²SCAN. Those weren't sought systematically beside the guest, so the guest's barrier may be too high, and its values don't compare with that vacancy's.", "Some of these results are doubtful; see the notes after them."], "in_the_perfect_crystal": [{"defect": "Cl in place of Ni, with one Ni vacancy", "searched": {"PET-MAD": {"starts": 108, "forms": 30, "paths": 522}, "r²SCAN": {"forms": 8, "paths": 5, "further_tops_looked_at": 6}}, "forms": [{"form": "A", "Cl": {"neighbours_A": {"Ni": [2.16], "Si": [2.19]}, "next_atom_beyond_those_A": 2.82, "Voronoi_volume_A3": 18.5, "from_the_nearest_Ni_site_A": 1.89, "Bader_charge_e": -0.75}, "antisites": ["Si on Ni, 2.3 Å from the empty site", "Si on Ni, 4.5 Å from the empty site"], "atoms_between_sites": ["Cl"], "element_of_the_empty_site": "Si", "emptiest_Ni_site_before_it_was_emptied": {"neighbours_A": {"Si": [2.33, 2.33, 2.33, 2.33, 2.33, 2.33, 2.33, 2.33]}, "next_atom_beyond_those_A": 3.81, "Voronoi_volume_A3": 11.0}, "nearest_atom_to_that_site_now_A": 0.1, "Cl_to_that_A": 2.96, "host_atoms_well_off_their_sites": 2, "over_the_lowest_form_eV": {"r²SCAN": 0.0}}, {"form": "B", "Cl": {"neighbours_A": {"Si": [2.17, 2.17]}, "next_atom_beyond_those_A": 3.05, "Voronoi_volume_A3": 19.2, "from_the_nearest_Ni_site_A": 1.91, "Bader_charge_e": -0.92}, "antisites": ["Si on Ni, 2.3 Å from the empty site", "Si on Ni, 2.3 Å from the empty site"], "atoms_between_sites": ["Cl"], "element_of_the_empty_site": "Si", "emptiest_Ni_site_before_it_was_emptied": {"neighbours_A": {"Si": [2.33, 2.33, 2.33, 2.33, 2.33, 2.33, 2.33, 2.33]}, "next_atom_beyond_those_A": 3.81, "Voronoi_volume_A3": 11.0}, "nearest_atom_to_that_site_now_A": 0.26, "Cl_to_that_A": 1.91, "host_atoms_well_off_their_sites": 2, "over_the_lowest_form_eV": {"r²SCAN": 0.03}}, {"form": "C", "Cl": {"neighbours_A": {"Si": [2.19, 2.39, 2.87], "Ni": [2.59, 2.76]}, "next_atom_beyond_those_A": 2.95, "Voronoi_volume_A3": 17.3, "from_the_nearest_Ni_site_A": 1.72, "Bader_charge_e": -0.81}, "antisites": ["Si on Ni, 3.8 Å from the empty site"], "atoms_between_sites": ["Cl"], "element_of_the_empty_site": "Ni", "emptiest_Ni_site_before_it_was_emptied": {"neighbours_A": {"Si": [2.33, 2.33, 2.33, 2.33, 2.33, 2.33, 2.33, 2.33]}, "next_atom_beyond_those_A": 3.81, "Voronoi_volume_A3": 11.0}, "nearest_atom_to_that_site_now_A": 0.16, "Cl_to_that_A": 3.2, "host_atoms_well_off_their_sites": 1, "over_the_lowest_form_eV": {"r²SCAN": 0.09}}, {"form": "D", "Cl": {"neighbours_A": {"Si": [2.09, 2.37]}, "next_atom_beyond_those_A": 2.77, "Voronoi_volume_A3": 18.0, "from_the_nearest_Ni_site_A": 1.7, "Bader_charge_e": -0.89}, "antisites": ["Si on Ni, 3.8 Å from the empty site"], "atoms_between_sites": ["Cl"], "element_of_the_empty_site": "Ni", "emptiest_Ni_site_before_it_was_emptied": {"neighbours_A": {"Si": [2.33, 2.33, 2.33, 2.33, 2.33, 2.33, 2.33, 2.33]}, "next_atom_beyond_those_A": 3.81, "Voronoi_volume_A3": 11.0}, "nearest_atom_to_that_site_now_A": 0.2, "Cl_to_that_A": 2.19, "host_atoms_well_off_their_sites": 1, "over_the_lowest_form_eV": {"r²SCAN": 0.19}}, {"form": "E", "Cl": {"neighbours_A": {"Ni": [2.24], "Si": [2.46, 2.48]}, "next_atom_beyond_those_A": 2.77, "Voronoi_volume_A3": 18.0, "from_the_nearest_Ni_site_A": 1.49, "Bader_charge_e": -0.69}, "antisites": ["Ni on Si, 2.3 Å from the empty site", "Si on Ni, 3.8 Å from the empty site", "Si on Ni, 3.8 Å from the empty site"], "atoms_between_sites": ["Cl"], "element_of_the_empty_site": "Ni", "emptiest_Ni_site_before_it_was_emptied": {"neighbours_A": {"Si": [2.33, 2.33, 2.33, 2.33, 2.33, 2.33, 2.33, 2.33]}, "next_atom_beyond_those_A": 3.81, "Voronoi_volume_A3": 11.0}, "nearest_atom_to_that_site_now_A": 0.15, "Cl_to_that_A": 2.4, "host_atoms_well_off_their_sites": 3, "over_the_lowest_form_eV": {"r²SCAN": 1.27}}, {"form": "F", "Cl": {"neighbours_A": {"Si": [2.26, 2.26], "Ni": [2.29]}, "next_atom_beyond_those_A": 2.72, "Voronoi_volume_A3": 16.2, "from_the_nearest_Ni_site_A": 2.02, "Bader_charge_e": -0.86}, "antisites": ["Ni on Si, 2.3 Å from the empty site", "Si on Ni, 3.8 Å from the empty site", "Si on Ni, 3.8 Å from the empty site"], "atoms_between_sites": ["Cl"], "element_of_the_empty_site": "Ni", "emptiest_Ni_site_before_it_was_emptied": {"neighbours_A": {"Si": [2.33, 2.33, 2.33, 2.33, 2.33, 2.33, 2.33, 2.33]}, "next_atom_beyond_those_A": 3.81, "Voronoi_volume_A3": 11.0}, "nearest_atom_to_that_site_now_A": 0.25, "Cl_to_that_A": 2.02, "host_atoms_well_off_their_sites": 3, "over_the_lowest_form_eV": {"r²SCAN": 2.03}}], "main_hops": [{"hop": 1, "between_forms": ["A", "D"], "atoms_that_move_A": [["Si", 2.48], ["Cl", 1.33]], "Cl_at_the_top": {"neighbours_A": {"Si": [2.08], "Ni": [2.2]}, "next_atom_beyond_those_A": 2.87, "Voronoi_volume_A3": 17.7}, "top_over_its_two_ends_eV": {"r²SCAN": [1.14, 0.95]}, "top_over_the_lowest_form_eV": {"r²SCAN": 1.14}}, {"hop": 2, "between_forms": ["F", "E"], "atoms_that_move_A": [["Si", 2.06], ["Si", 1.68]], "Si_at_the_top": {"neighbours_A": {"Cl": [2.21], "Si": [2.29, 2.38, 2.45, 2.46, 2.48, 2.89], "Ni": [2.84]}, "next_atom_beyond_those_A": 3.48, "Voronoi_volume_A3": 13.5, "Bader_charge_e": 0.59}, "top_over_its_two_ends_eV": {"r²SCAN": [0.09, 0.85]}, "top_over_the_lowest_form_eV": {"r²SCAN": 2.12}}], "lowest_route_in_any_direction": {"hops_in_a_repeat": 32, "repeat_A": 5.38, "highest_hop": 2, "migration_barrier_eV": {"r²SCAN": 2.12, "PBEsol": 1.74, "RPBE": 1.73}}}], "at_the_boundary": [{"defect": "Cl in place of Ni, with one Ni vacancy", "searched": {"PET-MAD": {"starts": 541, "forms": 491, "paths": 644}, "r²SCAN": {"forms": 69, "paths": 44, "further_tops_looked_at": 50}}, "forms": [{"form": "A", "Cl": {"height_A": 0.89, "neighbours_A": {"Si": [2.19]}, "next_atom_beyond_those_A": 2.67, "Voronoi_volume_A3": 19.8, "from_the_nearest_Ni_site_A": 1.59, "Bader_charge_e": -0.79}, "emptiest_Ni_site_before_it_was_emptied": {"height_A": 0.18, "neighbours_A": {"Si": [2.25, 2.34, 2.38, 2.46, 2.49, 2.9], "Ni": [2.43, 2.51, 2.72]}, "next_atom_beyond_those_A": 3.46, "Voronoi_volume_A3": 13.3}, "nearest_atom_to_that_site_now_A": 0.75, "Cl_to_that_A": 3.62, "host_atoms_well_off_their_sites": 1, "over_the_lowest_form_eV": {"r²SCAN": 0.0}}, {"form": "B", "Cl": {"height_A": 0.87, "neighbours_A": {"Si": [2.17]}, "next_atom_beyond_those_A": 2.74, "Voronoi_volume_A3": 20.1, "from_the_nearest_Ni_site_A": 1.64, "Bader_charge_e": -0.8}, "emptiest_Ni_site_before_it_was_emptied": {"height_A": 0.18, "neighbours_A": {"Si": [2.25, 2.34, 2.38, 2.46, 2.49, 2.9], "Ni": [2.43, 2.51, 2.72]}, "next_atom_beyond_those_A": 3.46, "Voronoi_volume_A3": 13.3}, "nearest_atom_to_that_site_now_A": 1.48, "Cl_to_that_A": 5.34, "host_atoms_well_off_their_sites": 3, "over_the_lowest_form_eV": {"r²SCAN": 0.44}}, {"form": "C", "Cl": {"height_A": 0.84, "neighbours_A": {"Si": [2.22, 2.65, 2.84, 2.88]}, "next_atom_beyond_those_A": 3.05, "Voronoi_volume_A3": 19.8, "from_the_nearest_Ni_site_A": 1.61, "Bader_charge_e": -0.78}, "emptiest_Ni_site_before_it_was_emptied": {"height_A": 0.98, "neighbours_A": {"Si": [2.27, 2.28, 2.32, 2.38, 2.39, 2.45, 2.56], "Ni": [2.72]}, "next_atom_beyond_those_A": 3.65, "Voronoi_volume_A3": 13.3}, "nearest_atom_to_that_site_now_A": 2.09, "Cl_to_that_A": 5.05, "host_atoms_well_off_their_sites": 2, "over_the_lowest_form_eV": {"r²SCAN": 0.94}}, {"form": "D", "Cl": {"height_A": 0.99, "neighbours_A": {"Si": [2.39, 2.42]}, "next_atom_beyond_those_A": 2.74, "Voronoi_volume_A3": 18.3, "from_the_nearest_Ni_site_A": 1.72, "Bader_charge_e": -0.75}, "emptiest_Ni_site_before_it_was_emptied": {"height_A": 0.98, "neighbours_A": {"Si": [2.27, 2.28, 2.32, 2.38, 2.39, 2.45, 2.56], "Ni": [2.72]}, "next_atom_beyond_those_A": 3.65, "Voronoi_volume_A3": 13.3}, "nearest_atom_to_that_site_now_A": 2.0, "Cl_to_that_A": 5.55, "host_atoms_well_off_their_sites": 1, "over_the_lowest_form_eV": {"r²SCAN": 1.17}}, {"form": "E", "Cl": {"height_A": 1.0, "neighbours_A": {"Si": [2.17], "Ni": [2.25]}, "next_atom_beyond_those_A": 2.71, "Voronoi_volume_A3": 18.5, "from_the_nearest_Ni_site_A": 1.98, "Bader_charge_e": -0.76}, "antisites": ["Si on Ni, 4.4 Å from the empty site"], "atoms_between_sites": ["Cl"], "element_of_the_empty_site": "Ni", "emptiest_Ni_site_before_it_was_emptied": {"height_A": 0.98, "neighbours_A": {"Si": [2.27, 2.28, 2.32, 2.38, 2.39, 2.45, 2.56], "Ni": [2.72]}, "next_atom_beyond_those_A": 3.65, "Voronoi_volume_A3": 13.3}, "nearest_atom_to_that_site_now_A": 1.97, "Cl_to_that_A": 4.81, "host_atoms_well_off_their_sites": 1, "over_the_lowest_form_eV": {"r²SCAN": 1.2}}, {"form": "F", "Cl": {"height_A": 0.4, "neighbours_A": {"Si": [2.2, 2.29]}, "next_atom_beyond_those_A": 2.65, "Voronoi_volume_A3": 17.9, "from_the_nearest_Ni_site_A": 1.07, "Bader_charge_e": -0.88}, "emptiest_Ni_site_before_it_was_emptied": {"height_A": 0.98, "neighbours_A": {"Si": [2.27, 2.28, 2.32, 2.38, 2.39, 2.45, 2.56], "Ni": [2.72]}, "next_atom_beyond_those_A": 3.65, "Voronoi_volume_A3": 13.3}, "nearest_atom_to_that_site_now_A": 2.0, "Cl_to_that_A": 4.38, "over_the_lowest_form_eV": {"r²SCAN": 1.62}}, {"form": "G", "Cl": {"height_A": 0.98, "neighbours_A": {"Si": [2.14]}, "next_atom_beyond_those_A": 2.62, "Voronoi_volume_A3": 21.5, "from_the_nearest_Ni_site_A": 1.96, "Bader_charge_e": -0.8}, "emptiest_Ni_site_before_it_was_emptied": {"height_A": 0.18, "neighbours_A": {"Si": [2.25, 2.34, 2.38, 2.46, 2.49, 2.9], "Ni": [2.43, 2.51, 2.72]}, "next_atom_beyond_those_A": 3.46, "Voronoi_volume_A3": 13.3}, "nearest_atom_to_that_site_now_A": 2.3, "Cl_to_that_A": 5.24, "host_atoms_well_off_their_sites": 3, "over_the_lowest_form_eV": {"r²SCAN": 2.06}}, {"form": "H", "Cl": {"height_A": 0.43, "neighbours_A": {"Si": [2.14]}, "next_atom_beyond_those_A": 2.71, "Voronoi_volume_A3": 20.7, "from_the_nearest_Ni_site_A": 1.5, "Bader_charge_e": -0.81}, "antisites": ["Si on Ni, 4.5 Å from the empty site"], "atoms_between_sites": ["Cl", "Ni", "Ni"], "element_of_the_empty_site": "Ni", "emptiest_Ni_site_before_it_was_emptied": {"height_A": 0.88, "neighbours_A": {"Si": [2.25, 2.33, 2.33, 2.35, 2.37, 2.39, 2.41], "Ni": [2.51]}, "next_atom_beyond_those_A": 3.72, "Voronoi_volume_A3": 11.9}, "nearest_atom_to_that_site_now_A": 1.96, "Cl_to_that_A": 5.22, "host_atoms_well_off_their_sites": 3, "over_the_lowest_form_eV": {"r²SCAN": 2.74}}, {"form": "I", "Cl": {"height_A": 0.56, "neighbours_A": {"Si": [2.2, 2.62, 2.76, 2.86, 2.89, 2.97]}, "next_atom_beyond_those_A": 3.07, "Voronoi_volume_A3": 18.1, "from_the_nearest_Ni_site_A": 1.57, "Bader_charge_e": -0.81}, "emptiest_Ni_site_before_it_was_emptied": {"height_A": 0.88, "neighbours_A": {"Si": [2.25, 2.33, 2.33, 2.35, 2.37, 2.39, 2.41], "Ni": [2.51]}, "next_atom_beyond_those_A": 3.72, "Voronoi_volume_A3": 11.9}, "nearest_atom_to_that_site_now_A": 1.85, "Cl_to_that_A": 5.39, "host_atoms_well_off_their_sites": 2, "over_the_lowest_form_eV": {"r²SCAN": 2.8}}], "main_hops": [{"hop": 1, "between_forms": ["one that isn't listed", "one that isn't listed"], "atoms_that_move_A": [["Ni", 3.27], ["Si", 0.85]], "Ni_at_the_top": {"height_A": 0.37, "neighbours_A": {"Si": [2.14, 2.19, 2.21, 2.23]}, "next_atom_beyond_those_A": 2.58, "Voronoi_volume_A3": 14.0, "Bader_charge_e": -0.67}, "top_over_the_lowest_form_eV": {"r²SCAN": 2.9}}, {"hop": 2, "between_forms": ["E", "F"], "atoms_that_move_A": [["Si", 3.17], ["Cl", 1.35]], "Cl_at_the_top": {"height_A": 0.24, "neighbours_A": {"Si": [2.18, 2.26]}, "next_atom_beyond_those_A": 2.71, "Voronoi_volume_A3": 17.7}, "top_over_its_two_ends_eV": {"r²SCAN": [1.7, 1.28]}, "top_over_the_lowest_form_eV": {"r²SCAN": 2.9}}, {"hop": 3, "between_forms": ["D", "C"], "atoms_that_move_A": [["Cl", 4.93], ["Si", 1.14]], "Cl_at_the_top": {"height_A": 0.56, "neighbours_A": {"Si": [2.12, 2.4, 2.51]}, "next_atom_beyond_those_A": 3.03, "Voronoi_volume_A3": 19.8, "Bader_charge_e": -0.87}, "top_over_its_two_ends_eV": {"r²SCAN": [1.73, 1.96]}, "top_over_the_lowest_form_eV": {"r²SCAN": 2.9}}, {"hop": 4, "between_forms": ["one that isn't listed", "one that isn't listed"], "atoms_that_move_A": [["Ni", 2.78]], "Ni_at_the_top": {"height_A": 0.67, "neighbours_A": {"Si": [2.12, 2.22, 2.24, 2.35, 2.5]}, "next_atom_beyond_those_A": 2.91, "Voronoi_volume_A3": 14.4, "Bader_charge_e": -0.55}, "top_over_the_lowest_form_eV": {"r²SCAN": 2.92}}, {"hop": 5, "between_forms": ["B", "G"], "atoms_that_move_A": [["Ni", 2.99], ["Si", 1.16]], "Ni_at_the_top": {"height_A": 1.77, "neighbours_A": {"Si": [2.13, 2.18, 2.34, 2.5, 2.54, 2.69], "Ni": [2.55]}, "next_atom_beyond_those_A": 2.99, "Voronoi_volume_A3": 13.3, "Bader_charge_e": -0.61}, "top_over_its_two_ends_eV": {"r²SCAN": [2.48, 0.86]}, "top_over_the_lowest_form_eV": {"r²SCAN": 2.92}}, {"hop": 6, "between_forms": ["H", "I"], "atoms_that_move_A": [["Si", 1.51], ["Si", 0.88]], "Si_at_the_top": {"height_A": 0.19, "neighbours_A": {"Ni": [2.28, 2.3, 2.32], "Si": [2.43], "Cl": [2.59]}, "next_atom_beyond_those_A": 3.03, "Voronoi_volume_A3": 16.0, "Bader_charge_e": 0.44}, "top_over_its_two_ends_eV": {"r²SCAN": [0.44, 0.38]}, "top_over_the_lowest_form_eV": {"r²SCAN": 3.18}}], "lowest_route_along_[001]": {"hops_in_a_repeat": 10, "repeat_A": {"[001]": 5.39, "[1-30]": 0.0}, "highest_hop": 6, "migration_barrier_eV": {"r²SCAN": 3.18, "PBEsol": 2.73, "RPBE": 2.62}}, "lowest_route_along_[1-30]": {"hops_in_a_repeat": 27, "repeat_A": {"[001]": 0.0, "[1-30]": 8.52}, "highest_hop": 5, "migration_barrier_eV": {"r²SCAN": 2.92, "PBEsol": 2.81, "RPBE": 2.44}}}], "result": {"in the perfect crystal": {"migration_barrier_eV": {"r²SCAN": 2.12, "PBEsol": 1.74, "RPBE": 1.73}}, "along [001]": {"migration_barrier_eV": {"r²SCAN": 3.18, "PBEsol": 2.73, "RPBE": 2.62}}, "along [1-30]": {"migration_barrier_eV": {"r²SCAN": 2.92, "PBEsol": 2.81, "RPBE": 2.44}}, "segregation_energy_eV_negative_if_bound": {"r²SCAN": -3.29, "PBEsol": -3.26, "RPBE": -2.74}, "easiest_top_over_the_lowest_state_in_the_perfect_crystal_eV": {"r²SCAN": -0.37, "PBEsol": -0.54, "RPBE": -0.3}, "easiest_direction_less_the_perfect_crystal_eV": {"r²SCAN": 0.8, "PBEsol": 0.99, "RPBE": 0.71}, "agreement": "The methods agree on the sign. In r²SCAN, PBEsol and RPBE the migration barrier is higher along the boundary. They span 0.28 eV, or 28% of the largest.", "with_the_segregation_energy_counted": {"about": "That difference plus the segregation energy is the change in the activation energy of the flux that this defect carries, while it's dilute and in equilibrium with the perfect crystal. A strongly bound one soon fills its sites, and then gains less. Another defect may carry more.", "easiest_direction_less_the_perfect_crystal_eV": {"r²SCAN": -2.49, "PBEsol": -2.28, "RPBE": -2.03}, "agreement": "The methods agree on the sign. In r²SCAN, PBEsol and RPBE that flux has a lower activation energy along the boundary. They span 0.46 eV, or 18% of the largest."}, "log10_rates": {"about": "The common logarithm of (kT/h) exp(−E/kT), per second, with that migration barrier as E. The prefactor is assumed, and entropies and correlation are left out, so it may be off by a few powers of ten. It's for a defect that is already there.", "at_100_C": {"easiest direction": {"r²SCAN": -26.5, "PBEsol": -24.0, "RPBE": -20.1, "spread": 6.4}, "perfect crystal": {"r²SCAN": -15.7, "PBEsol": -10.6, "RPBE": -10.5, "spread": 5.2}}, "at_400_C": {"easiest direction": {"r²SCAN": -8.7, "PBEsol": -7.3, "RPBE": -5.1, "spread": 3.6}, "perfect crystal": {"r²SCAN": -2.7, "PBEsol": 0.1, "RPBE": 0.2, "spread": 2.9}}}}, "structures": {"of": "Cl in place of Ni, with one Ni vacancy, at the boundary, relaxed in r²SCAN", "cell_A": [[5.3861, 8.5162, 0.0], [-5.3861, 8.5162, 0.0], [0.0, 0.0, 24.5604]], "boundary_at_z_A": 12.28, "symbols": "Si Si Si Si Si Si Si Si Si Si Si Si Si Si Si Si Ni Ni Ni Ni Ni Ni Ni Ni Ni Ni Si Si Si Si Si Si Si Si Si Si Si Si Si Si Si Si Si Si Si Si Si Si Si Si Si Si Si Si Si Si Si Si Si Si Si Si Si Si Si Si Si Si Si Si Si Si Si Si Si Si Si Si Si Si Si Si Si Si Si Si Si Si Si Si Si Si Si Si Si Si Si Si Si Si Si Si Si Si Si Si Si Si Si Si Si Si Si Si Si Si Si Si Si Si Si Si Ni Ni Ni Ni Ni Ni Ni Ni Ni Ni Ni Ni Ni Ni Ni Ni Ni Ni Ni Ni Ni Ni Ni Ni Ni Ni Ni Ni Ni Ni Ni Ni Ni Ni Ni Ni Ni Ni Ni Ni Ni Ni Ni Ni Cl", "lowest_form_A": [[1.49, 0.48, 1.1], [3.96, 0.62, 1.16], [1.39, 1.93, 22.72], [4.0, 2.03, 22.74], [3.91, 4.52, 23.6], [1.41, 4.79, 23.68], [4.14, 7.03, 24.36], [0.13, 2.95, 24.47], [1.49, 9.0, 1.1], [3.96, 9.14, 1.16], [1.39, 10.44, 22.72], [4.0, 10.54, 22.74], [3.91, 13.04, 23.6], [1.41, 13.3, 23.68], [4.14, 15.54, 24.36], [0.13, 11.46, 24.47], [2.83, 5.17, 0.98], [0.07, 2.16, 1.95], [5.24, 6.17, 22.59], [2.83, 0.36, 23.68], [1.24, 7.05, 24.38], [2.83, 13.69, 0.98], [0.07, 10.68, 1.95], [5.24, 14.68, 22.59], [2.83, 8.87, 23.68], [1.24, 15.56, 24.38], [1.43, 6.64, 2.03], [4.09, 6.66, 2.14], [4.1, 3.99, 2.63], [1.47, 4.0, 2.64], [1.41, 1.51, 3.69], [4.14, 1.51, 3.72], [1.41, 7.42, 4.58], [4.15, 7.44, 4.62], [1.43, 4.88, 5.33], [4.12, 4.88, 5.33], [4.12, 2.33, 6.21], [1.45, 2.32, 6.2], [4.12, 8.28, 7.12], [1.42, 8.26, 7.11], [4.15, 5.68, 7.91], [1.38, 5.7, 7.88], [1.42, 3.14, 8.7], [4.16, 3.18, 8.78], [1.46, 0.58, 9.59], [4.15, 0.63, 9.64], [4.02, 6.51, 10.43], [1.42, 6.45, 10.44], [1.79, 3.67, 11.2], [3.72, 2.03, 11.84], [0.98, 1.43, 12.23], [5.55, 5.86, 12.08], [3.94, 8.05, 13.36], [1.38, 7.9, 13.4], [4.08, 1.81, 14.2], [1.56, 2.18, 14.4], [1.21, 4.46, 15.16], [4.17, 4.69, 15.13], [4.03, 7.07, 15.93], [1.27, 6.99, 15.98], [4.03, 1.13, 16.88], [1.27, 1.08, 16.86], [3.98, 3.61, 17.64], [1.27, 3.63, 17.63], [1.3, 6.21, 18.49], [3.96, 6.2, 18.5], [1.27, 0.26, 19.38], [3.97, 0.24, 19.39], [1.27, 2.83, 20.2], [3.99, 2.82, 20.2], [3.95, 5.36, 20.97], [1.26, 5.36, 21.0], [3.98, 7.95, 21.88], [1.31, 7.9, 22.08], [1.43, 15.16, 2.03], [4.08, 15.18, 2.14], [4.1, 12.51, 2.63], [1.47, 12.51, 2.64], [1.41, 10.01, 3.69], [4.14, 10.02, 3.71], [1.4, 15.93, 4.58], [4.14, 15.94, 4.62], [1.44, 13.38, 5.32], [4.11, 13.39, 5.32], [4.09, 10.82, 6.22], [1.46, 10.83, 6.21], [4.11, 16.78, 7.08], [1.43, 16.79, 7.09], [4.12, 14.19, 7.92], [1.41, 14.2, 7.92], [1.41, 11.69, 8.75], [4.12, 11.68, 8.74], [1.41, 9.05, 9.62], [4.06, 9.05, 9.78], [4.1, 15.1, 10.5], [1.58, 15.21, 10.42], [1.4, 12.54, 11.36], [3.94, 12.26, 11.36], [1.61, 10.1, 12.01], [5.49, 13.86, 12.16], [4.06, 16.51, 13.41], [1.59, 16.43, 13.38], [3.96, 10.37, 14.32], [1.3, 10.34, 14.36], [1.36, 13.09, 14.86], [3.95, 13.0, 14.95], [4.01, 15.53, 15.93], [1.35, 15.63, 16.0], [3.96, 9.59, 16.87], [1.25, 9.61, 16.87], [3.94, 12.15, 17.62], [1.29, 12.17, 17.58], [1.29, 14.71, 18.48], [3.94, 14.72, 18.49], [1.27, 8.76, 19.39], [3.97, 8.77, 19.38], [1.27, 11.34, 20.21], [3.98, 11.35, 20.19], [3.95, 13.88, 20.97], [1.26, 13.87, 21.0], [3.97, 16.46, 21.88], [1.31, 16.43, 22.08], [2.78, 8.31, 3.01], [0.09, 5.72, 3.66], [2.78, 3.22, 4.5], [0.09, 0.62, 5.42], [2.78, 6.58, 6.25], [0.06, 4.0, 7.0], [2.8, 1.45, 7.9], [0.04, 7.38, 8.74], [2.74, 4.84, 9.46], [0.1, 2.26, 10.3], [2.59, 8.1, 11.4], [5.49, 6.47, 14.23], [2.7, 0.29, 15.26], [5.31, 2.84, 15.87], [2.67, 5.3, 16.78], [5.31, 7.89, 17.7], [2.63, 1.95, 18.55], [5.33, 4.49, 19.28], [2.6, 7.09, 20.21], [5.34, 1.12, 21.06], [2.62, 3.7, 21.84], [2.77, 16.83, 3.02], [0.09, 14.23, 3.65], [2.77, 11.72, 4.49], [0.09, 9.14, 5.42], [2.76, 15.07, 6.26], [0.1, 12.52, 7.0], [2.77, 9.96, 7.95], [0.08, 15.92, 8.76], [2.76, 13.37, 9.59], [0.15, 10.79, 10.42], [2.84, 16.92, 11.4], [4.02, 10.01, 12.09], [2.61, 11.89, 13.29], [5.36, 14.74, 14.23], [2.59, 8.7, 15.27], [5.26, 11.24, 15.99], [2.64, 13.85, 16.77], [5.3, 16.41, 17.7], [2.6, 10.48, 18.54], [5.32, 13.02, 19.27], [2.58, 15.6, 20.2], [5.34, 9.65, 21.05], [2.62, 12.22, 21.84], [3.2, 4.79, 13.17]], "top_of_the_easiest_route_A": [[1.49, 0.48, 1.1], [3.96, 0.62, 1.16], [1.39, 1.93, 22.72], [4.0, 2.03, 22.74], [3.91, 4.52, 23.6], [1.41, 4.79, 23.68], [4.14, 7.03, 24.36], [0.13, 2.95, 24.47], [1.49, 9.0, 1.1], [3.96, 9.14, 1.16], [1.39, 10.44, 22.72], [4.0, 10.54, 22.74], [3.91, 13.04, 23.6], [1.41, 13.3, 23.68], [4.14, 15.54, 24.36], [0.13, 11.46, 24.47], [2.83, 5.17, 0.98], [0.07, 2.16, 1.95], [5.24, 6.17, 22.59], [2.83, 0.36, 23.68], [1.24, 7.05, 24.38], [2.83, 13.69, 0.98], [0.07, 10.68, 1.95], [5.24, 14.68, 22.59], [2.83, 8.87, 23.68], [1.24, 15.56, 24.38], [1.44, 6.65, 2.03], [4.1, 6.66, 2.13], [4.11, 4.01, 2.62], [1.48, 4.01, 2.62], [1.44, 1.53, 3.68], [4.14, 1.52, 3.71], [1.43, 7.43, 4.57], [4.18, 7.46, 4.59], [1.47, 4.89, 5.34], [4.15, 4.9, 5.33], [4.15, 2.37, 6.18], [1.47, 2.36, 6.17], [4.16, 8.31, 7.11], [1.48, 8.3, 7.06], [4.19, 5.72, 7.9], [1.45, 5.72, 7.85], [1.45, 3.18, 8.76], [4.17, 3.23, 8.8], [1.49, 0.65, 9.55], [4.25, 0.7, 9.49], [4.09, 6.6, 10.44], [1.46, 6.56, 10.43], [1.74, 3.74, 11.22], [3.52, 2.2, 11.82], [1.11, 1.14, 12.21], [5.62, 5.86, 12.09], [3.8, 8.38, 13.26], [1.33, 7.85, 13.34], [3.88, 1.86, 14.36], [1.46, 2.06, 14.36], [1.25, 4.39, 15.15], [4.23, 4.73, 15.33], [4.15, 7.16, 15.72], [1.24, 6.98, 16.03], [3.93, 1.05, 16.88], [1.24, 1.03, 16.9], [3.92, 3.6, 17.71], [1.24, 3.58, 17.65], [1.26, 6.2, 18.51], [3.92, 6.18, 18.53], [1.23, 0.22, 19.39], [3.95, 0.23, 19.42], [1.25, 2.82, 20.21], [3.98, 2.8, 20.22], [3.94, 5.36, 20.98], [1.24, 5.35, 21.01], [3.96, 7.94, 21.89], [1.31, 7.9, 22.1], [1.45, 15.17, 2.03], [4.1, 15.17, 2.14], [4.11, 12.52, 2.63], [1.48, 12.52, 2.63], [1.43, 10.03, 3.68], [4.14, 10.03, 3.71], [1.42, 15.94, 4.57], [4.18, 15.96, 4.6], [1.46, 13.41, 5.32], [4.14, 13.4, 5.33], [4.13, 10.86, 6.2], [1.48, 10.86, 6.19], [4.14, 16.82, 7.06], [1.48, 16.83, 7.06], [4.17, 14.22, 7.89], [1.47, 14.22, 7.89], [1.46, 11.73, 8.76], [4.17, 11.67, 8.8], [1.45, 9.11, 9.59], [4.13, 9.08, 9.7], [4.21, 15.13, 10.42], [1.67, 15.24, 10.32], [1.46, 12.58, 11.3], [4.0, 12.31, 11.43], [1.77, 10.23, 11.94], [5.6, 13.9, 12.18], [4.03, 16.27, 13.53], [1.9, 15.8, 12.76], [3.86, 10.42, 14.38], [1.21, 10.4, 14.37], [1.28, 13.0, 14.98], [3.96, 12.97, 14.98], [4.0, 15.48, 15.96], [1.23, 15.53, 15.96], [3.92, 9.54, 16.85], [1.18, 9.56, 16.89], [3.92, 12.12, 17.64], [1.26, 12.13, 17.62], [1.26, 14.69, 18.5], [3.9, 14.69, 18.51], [1.24, 8.74, 19.39], [3.95, 8.74, 19.39], [1.26, 11.32, 20.21], [3.96, 11.32, 20.19], [3.93, 13.87, 20.98], [1.25, 13.86, 21.01], [3.96, 16.45, 21.88], [1.3, 16.42, 22.09], [2.79, 8.32, 3.01], [0.11, 5.72, 3.66], [2.8, 3.25, 4.47], [0.11, 0.64, 5.41], [2.83, 6.6, 6.23], [0.1, 4.01, 7.03], [2.82, 1.52, 7.84], [0.11, 7.41, 8.67], [2.77, 4.93, 9.48], [0.1, 2.22, 10.43], [2.68, 8.24, 11.32], [5.18, 0.99, 12.75], [5.81, 8.11, 14.05], [2.6, 0.17, 15.27], [5.22, 2.77, 15.99], [2.59, 5.27, 16.85], [5.26, 7.84, 17.72], [2.6, 1.92, 18.58], [5.32, 4.46, 19.32], [2.57, 7.08, 20.23], [5.34, 1.11, 21.07], [2.61, 3.7, 21.84], [2.79, 16.84, 3.02], [0.11, 14.24, 3.64], [2.8, 11.74, 4.49], [0.12, 9.16, 5.41], [2.8, 15.1, 6.23], [0.13, 12.54, 7.01], [2.8, 10.0, 7.92], [0.15, 15.94, 8.72], [2.85, 13.4, 9.58], [0.15, 10.84, 10.43], [3.01, 17.02, 11.2], [2.6, 11.94, 13.31], [5.42, 14.64, 14.27], [2.47, 8.69, 15.26], [5.26, 11.21, 16.02], [2.6, 13.82, 16.77], [5.24, 16.38, 17.73], [2.59, 10.44, 18.53], [5.28, 13.0, 19.29], [2.56, 15.59, 20.23], [5.33, 9.63, 21.06], [2.62, 12.21, 21.84], [3.56, 4.98, 13.3]]}, "notes_on_the_results": {"doubts": ["For Cl in place of Ni, with one Ni vacancy, at the boundary: in this narrow cell it can travel through its periodic image, by a closed row of displaced atoms or by leaving a part of itself behind, which is no lone defect's route. Such forms, and the hops whose proposed paths do so, were set aside. ", "For Cl in place of Ni, with one Ni vacancy, at the boundary: its route along [001] passes a form with an atom on another element's site, and such routes weren't sought systematically.", "For Cl in place of Ni, with one Ni vacancy, at the boundary: its route along [1-30] passes a form with an atom on another element's site, and such routes weren't sought systematically.", "For Cl in place of Ni, with one Ni vacancy, in the perfect crystal: its lowest form has an atom on another element's site, and might come apart. Such forms weren't sought systematically, so other cells may have one that was missed.", "For Cl in place of Ni, with one Ni vacancy, in the perfect crystal: its route in any direction passes a form with an atom on another element's site, and such routes weren't sought systematically.", "In the perfect crystal a lone Ni vacancy's lowest route passes through antisites in r²SCAN. Those weren't sought systematically beside the guest, so the guest's barrier may be too high, and its values don't compare with that vacancy's."]}, "run_times": ["search for forms and paths on the learned potential PET-MAD, 2 runs (167 atoms): 3,356 to 8,270 s each on 16 vCPUs (AMD EPYC, Intel Xeon).", "r²SCAN relaxations of forms, paths and saddles in the DFT code, 34 runs (167 atoms): 22 to 265 s each on one H100.", "force constants on the learned potential PET-MAD, from which DFT's optimiser starts, 23 runs (167 atoms): 54 to 624 s each on 8 vCPUs (AMD EPYC, Intel Xeon).", "search for forms and paths on the learned potential PET-MAD, 28 runs (95 to 167 atoms): 4 to 2,455 s each on 8 vCPUs (AMD EPYC, Intel Xeon).", "r²SCAN single point, with a search for lower electronic states, in the DFT code, 15 runs (167 atoms): 32 to 45 s each on one H100.", "PBEsol stresses of the perfect crystal, for its lattice, in the DFT code (3 atoms): 6 s on 16 vCPUs (AMD EPYC).", "PBEsol single point, with a search for lower electronic states, in the DFT code, 5 runs (167 to 168 atoms): 20 to 23 s each on one H100.", "RPBE stresses of the perfect crystal, for its lattice, in the DFT code (3 atoms): 6 s on 16 vCPUs (AMD EPYC).", "RPBE single point, with a search for lower electronic states, in the DFT code, 5 runs (167 to 168 atoms): 21 to 29 s each on one H100.", "r²SCAN single point, with a search for lower electronic states, in the DFT code (168 atoms): 42 s on one H200.", "r²SCAN relaxations of forms, paths and saddles in the DFT code, 10 runs (95 atoms): 159 to 766 s each on 8 vCPUs (AMD EPYC 9755).", "r²SCAN single point, with a search for lower electronic states, in the DFT code, 9 runs (95 to 96 atoms): 436 to 698 s each on 8 vCPUs (AMD EPYC, AMD EPYC 9755).", "PBEsol single point, with a search for lower electronic states, in the DFT code, 4 runs (95 to 96 atoms): 173 to 252 s each on 8 vCPUs (AMD EPYC, AMD EPYC 9755).", "RPBE single point, with a search for lower electronic states, in the DFT code, 4 runs (95 to 96 atoms): 211 to 266 s each on 8 vCPUs (AMD EPYC, AMD EPYC 9755)."]}